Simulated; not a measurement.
{"formula": "LaCrB4", "space_group": "Pbam", "property": "altermagnetism and spin splitting", "method": {"name": "r²SCAN", "program": "dft", "known_error": "Its classing of a given order agreed with a second analysis for all 137 antiferromagnets in our tests, so it is as sure as the calculated order and structure."}, "notes": ["The remaining notes are on the crystal's structure and ground state.", "r²SCAN puts the magnetic metals Cr, Fe and Co too low in energy beside many of their compounds, so one that has been made can seem unstable, most of all where that element is among its competing phases.", "r²SCAN can give a metal moments that are too large, or that the real one lacks, and can choose the wrong order."], "values": {"is_altermagnet": false, "largest_spin_moment_within_a_sphere_μB": 1.89, "best_other_order_less_best_altermagnet_meV_per_magnetic_atom": -244}, "structure": {"cell": {"a": 6.135, "b": 11.88, "c": 3.624}, "sites": [["La", "4g", 0.121, 0.152, 0], ["Cr", "4g", 0.1234, 0.4184, 0], ["B", "4h", 0.0238, 0.6854, 0.5], ["B", "4h", 0.1102, 0.5445, 0.5], ["B", "4h", 0.1458, 0.9669, 0.5], ["B", "4h", 0.2274, 0.8196, 0.5]], "relaxed_in": "r²SCAN", "starting_structure": "a guess, made by putting other elements into another crystal's structure, and relaxing or resizing it with learned potentials"}, "ground_state": {"method": "r²SCAN", "program": "dft", "energy_above_hull_meV_per_atom": 39, "magnetic_order": "antiferromagnetic"}, "notes_on_the_results": {"notes": ["In the calculated order, spins are opposed in all of the Cr–Cr pairs at 2.46 Å. The real crystal's pattern can be another.", "It isn't an altermagnet, since an inversion takes one spin's atoms to the other's, which makes the two spins' bands the same at every k-point. Of the orders that were searched, the best altermagnet lies 244 meV per Cr higher. That compares the best order of each sort on the structure and k-points of the search's rougher runs, and so leaves out what each gains by relaxing."]}}